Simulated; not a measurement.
{"formula": "K4InCl5", "space_group": "C2/m", "property": "refractive index and optical absorption", "method": {"name": "r²SCAN+rVV10 by independent particles, moved to HSE06's gap, without excitons, local fields, phonons or spin–orbit coupling", "program": "dft", "known_error": "In our tests on 54 crystals with direct gaps over 1.2 eV, it missed the refractive index measured below the gap by 3% on average, while Abbe numbers were about a quarter too high, and absorption near the edge was often only half the measured."}, "notes": ["The onsets rest on HSE06's gap, which is too narrow in such halides, and leave out excitons, which lower a real edge and so take back part of that error. In our tests on five, that gap lay from 1.5 eV under the measured edge of absorption to 0.3 above it.", "Coordinates of k are in the reciprocal axes of the conventional cell.", "The remaining notes are on the crystal's structure and ground state.", "The gap of a halide in r²SCAN+rVV10 is typically 25 to 35% too narrow, by our tests."], "values": {"refractive_index_at_long_wavelengths": 1.69, "electronic_permittivity": 2.86, "refractive_index_at_589_nm": 1.73, "birefringence_at_long_wavelengths": 0.003, "birefringence_at_589_nm": 0.002, "abbe_number": 24, "onset_of_direct_absorption_at_1_per_μm_eV": 4.54, "onset_above_band_gap_eV": 0.07, "onset_of_direct_absorption_at_10_per_μm_eV": 4.54, "direct_absorption_at_589_nm_per_μm": 0, "efficiency_of_an_ideal_solar_cell_0.5_μm_thick_by_direct_absorption_percent": 0.0}, "structure": {"cell": {"a": 14.71, "b": 4.41, "c": 10.861, "beta": 119.71}, "sites": [["K", "4i", 0.2025, 0, 0.7984], ["K", "4i", 0.4024, 0, 0.6025], ["In", "2a", 0, 0, 0], ["Cl", "2c", 0, 0, 0.5], ["Cl", "4i", 0.2013, 0, 0.3047], ["Cl", "4i", 0.396, 0, 0.1024]], "relaxed_in": "r²SCAN+rVV10", "starting_structure": "a calculated one from the Alexandria database"}, "ground_state": {"method": "r²SCAN+rVV10", "program": "dft", "energy_above_hull_meV_per_atom": 33, "magnetic_order": "none"}, "notes_on_the_results": {"notes": ["Every transition is moved up by 0.61 eV, which makes the least direct gap 4.54 eV, as in HSE06. The band gap in HSE06 is 4.47 eV, and without phonons nothing is absorbed between the two.", "The transition across r²SCAN+rVV10's least direct gap, at the zone-boundary point k = (0.5, 0.5, −0.5), is allowed: its Kane energy 2|p|²/m is 1.09 eV, as a mean over polarisations.", "Some polarisation reaches 1 per μm at 4.54 eV, and at 4.74 eV all of them do, a spread of 0.19 eV. The first polarisation lies along b and the last at 50° from c, 90° apart.", "Up to 12 eV, the mean ε₂, smoothed by 0.1 eV, has peaks of 2.5 at 5.3 eV, 2.8 at 6.7 eV, 2.9 at 7.3 eV and 2.9 at 9.2 eV."]}, "run_times": {"this_property": ["HSE06 single point with band energies (10 atoms, 24 k-points, bands at 5 k-points): 15 s on 16 vCPUs (Intel Xeon).", "r²SCAN+rVV10 single point with independent-particle optics (10 atoms, 81 k-points, 96 bands, k·p interpolation between the k-points): 40 s on 4 vCPUs (AMD EPYC).", "r²SCAN+rVV10 single point with independent-particle optics (10 atoms, 81 k-points, 1 k-point for the optics, 27 empty bands): 21 s on 4 vCPUs (AMD EPYC).", "Together these used 8.1 vCPU-minutes."]}}